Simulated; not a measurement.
{"formula": "CaMnZr2N4", "space_group": "Cmcm", "property": "Bader charges", "method": {"name": "r²SCAN, with Bader's analysis of the density", "program": "our DFT code", "known_error": "In our tests on over 100 crystals, our DFT code's and VASP's mean charges of an element differed by 0.01 e in the median, and by about 0.3 e at most, in perchlorates, where our DFT code's match a calculation with all the electrons."}, "notes": ["Sites are numbered by element in the order of the structure's list, and are given only where an element's atoms differ by 0.05 e or more.", "A Bader charge is not an oxidation state: in a salt it's usually smaller, and in an alloy it also counts how the atoms share the space.", "Our own script averages the atoms' charges, and gives any maximum of the density on a bond between two like atoms of a non-metal or metalloid to those atoms.", "Electrons between the atoms, as in an electride, count as an atom's unless the density has a maximum there.", "The remaining notes are on the crystal's structure and ground state.", "r²SCAN can give a metal moments that are too large, or that the real one lacks, and can choose the wrong order."], "caution": "The crystal's structure or ground state is in some doubt; see the notes after the results.", "structure": {"cell": {"a": 3.261, "b": 11.048, "c": 11.399}, "sites": [["Ca", "4c", 0, 0.1014, 0.25], ["Mn", "4c", 0, 0.8363, 0.25], ["Zr", "8f", 0, 0.367, 0.0476], ["N", "4a", 0, 0, 0], ["N", "4c", 0, 0.4358, 0.25], ["N", "8f", 0, 0.2615, 0.6075]], "relaxed_in": "r²SCAN", "starting_structure": "a calculated one from the Alexandria database"}, "values": {"mean_charges_e": {"Ca": 1.49, "Mn": 1.14, "Zr": 2.26, "N": -1.79}, "charges_of_unlike_sites_e": {"N1": -1.83, "N2": -1.76, "N3": -1.78}, "mean_basin_volumes_Å3": {"Ca": 12.5, "Mn": 9.7, "Zr": 11.0, "N": 14.6}}, "ground_state": {"method": "r²SCAN", "program": "our DFT code", "energy_above_hull_meV_per_atom": 72, "magnetic_order": "antiferromagnetic"}, "notes_on_the_results": {"notes": ["The remaining notes are on the crystal's structure and ground state.", "The ground state's bands, in r²SCAN, touch or overlap only slightly, and that functional can close a real gap."]}, "run_times": {"this_property": ["Our DFT code, r²SCAN single point with Bader charges (32 atoms, 320 k-points, spin-polarised): 2.5 min on 16 vCPUs (AMD EPYC)."]}}